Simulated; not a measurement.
{"formula": "La2ZnIrO6", "space_group": "P2_1/c", "property": "lattice thermal conductivity", "of": {"temperature_K": 600}, "method": {"name": "the phonons' Boltzmann equation with three-phonon, four-phonon and isotope scattering but none by spins, and wave-like tunnelling between branches, on forces from r²SCAN", "program": "The DFT code, phono3py 4.13 and FourPhonon 1.3, with our own scripts for the force constants", "known_error": "Our test against measurement left out runs that failed such a check."}, "notes": ["The crystal is taken as perfectly ordered, and any mixing of its elements on one kind of site, as in a solid solution, would usually lower the conductivity, and greatly if their masses differ widely.", "The forces are those of the ferromagnetic state that was calculated, at 0 K. Heat that the spins carry is left out, and so is their scattering of phonons. That scattering would lower the lattice's part, above all where the spins are disordered. In our test at 300 K, MnF₂, MnO and MnTe, and NiO and Fe₂O₃ with a U, came out at 0.7 to 1.4 times their measured conductivities, but Cr₂O₃ at 3.4 times.", "Wavevectors q are in the reciprocal axes of the conventional cell.", "The values leave out spin–orbit coupling.", "The remaining notes are on the crystal's structure and ground state.", "The magnetic orders were compared without spin–orbit coupling, which is strong on Ir, and can change which is lowest.", "r²SCAN can choose the wrong magnetic order, or give one to a crystal that really has none."], "caution": "Some of these results are doubtful; see the notes after them.", "values": {"conductivity_W_per_m_K": null}, "structure": {"cell": {"a": 5.59, "b": 5.723, "c": 9.631, "beta": 125.12}, "sites": [["La", "4e", 0.2348, 0.0523, 0.7487], ["Zn", "2a", 0, 0, 0], ["Ir", "2d", 0.5, 0, 0.5], ["O", "4e", 0.1552, 0.2052, 0.4516], ["O", "4e", 0.2588, 0.7132, 0.4543], ["O", "4e", 0.3427, 0.0193, 0.2542]], "relaxed_in": "r²SCAN", "starting_structure": "a calculated one from the Materials Project"}, "ground_state": {"method": "r²SCAN", "program": "dft", "energy_above_hull_meV_per_atom": 12, "magnetic_order": "ferromagnetic", "kind_of_order_is_decided_in_this_method": false}, "notes_on_the_results": {"notes": ["The conductivity isn't settled, since the fitted force constants miss the harmonic forces by 6.2%, where the limit is 5%. That is a failure of the fit, which in a magnet or a metal can come of the electrons changing their state as the atoms move.", "The fitted force constants miss the cubic forces by 36.3%, where the limit is 25%. That is a failure of the fit, which in a magnet or a metal can come of the electrons changing their state as the atoms move. The solution itself came to 1.82 W/(m K), as a mean over directions. That and the figures below may be far off, and count as no values. The force constants were fitted to the forces in 70 randomly displaced supercells, without the long-range forces of Born charges, for which the crystal's gap in r²SCAN is too narrow.", "By direction, the solution came to 1.90 W/(m K) along a, 1.56 along b and 1.90 along c, and its principal values are 1.56, 1.87 and 2.03. The lowest lies along b.", "The heat capacity is 3.12 MJ/(m³ K). In displacements as large as classical thermal motion's, the cubic forces are 26% of the harmonic ones. The strongest bonds set that figure, which says little of a loosely held atom. Over all the modes, most of which carry little heat, the phonons' widths are on average 6.9% of their frequencies. Four-phonon collisions make 12% of the scattering of those that carry the heat.", "Half of the heat is carried by phonons below 51 cm⁻¹, and nine tenths below 146, in a spectrum that reaches 664. Half is carried by free paths of over 11 nm, in modes that hold 0.63% of the heat capacity. Half is carried by phonons that are faster than 2.5 km/s, and half by those that live longer than 4.2 ps. These medians follow whichever modes still carry the heat, so more scattering can raise them.", "By frequency, in steps of 50 cm⁻¹ from zero, the shares of the heat are 49, 33, 10, 3, 1 and 1%, with 4% above 300. By branch, counted from the lowest at each wavevector, the first 6 carry 22, 23, 27, 3, 4 and 2%, and the other 54 together 20%.", "These are the 8 modes with the largest shares of the heat on this mesh of 315 wavevectors, each with its number of equivalent wavevectors, its frequency, speed and lifetime, and their joint share: branch 3 at q = (1/9, 0, 0), ×2, 43 cm⁻¹, 5.1 km/s, 14 ps, 5.0%; branch 3 at q = (1/9, 0, −1/5), ×2, 39 cm⁻¹, 5.0 km/s, 14 ps, 4.7%; branch 3 at q = (1/9, 1/7, 0), ×4, 60 cm⁻¹, 4.7 km/s, 5.1 ps, 2.8%; branch 3 at q = (1/9, 1/7, −1/5), ×4, 57 cm⁻¹, 4.7 km/s, 4.9 ps, 2.7%; branch 3 at q = (0, 0, 1/5), ×2, 46 cm⁻¹, 5.2 km/s, 7.1 ps, 2.7%; branch 3 at q = (0, 1/7, 1/5), ×4, 62 cm⁻¹, 4.5 km/s, 4.9 ps, 2.5%; branch 2 at q = (0, 1/7, 0), ×2, 25 cm⁻¹, 2.9 km/s, 16 ps, 2.3%; branch 3 at q = (0, 1/7, 0), ×2, 38 cm⁻¹, 4.1 km/s, 7.7 ps, 2.1%. The modes nearest Γ also stand for the longer waves that the mesh misses, so their shares, and those of the lowest frequencies, depend on the mesh.", "It would be 10% higher without four-phonon scattering, the same with one isotope of each element, and the same by relaxation times. Tunnelling between modes gives 28% of it, or 0.51 W/(m K), which is left out of the shares of the heat above. Our own correction for the longest sound waves, which phono3py's mesh samples poorly, gives 12% of the conductivity. In grains of 100 nm, whose walls scatter every phonon, it is 1.60 W/(m K), or 88% as much. Of the heat in those grains, tunnelling aside, half is carried below 57 cm⁻¹ and nine tenths below 152, and the lowest three branches carry 67%. With the bulk crystal's tunnelling, the conductivity within such a grain is 1.65 W/(m K) along a, 1.41 along b and 1.67 along c. Tunnelling isn't calculated again for the mean values without four-phonon scattering, with one isotope of each element and in grains, but is held at 0.51 W/(m K).", "By the fitted force constants, the lowest optical mode at Γ is 72 cm⁻¹, with 76% of its kinetic energy on La and 14% on Ir; and the lowest mode of the waves that double the cell, at q = (0, 0, 1/2), is 52 cm⁻¹, with 54% of its kinetic energy on La, 23% on Ir and 13% on O.", "At 600 K its phonons are strongly damped. Heat then also shifts their frequencies, which is left out, and can change the value by a third or more.", "A separate calculation of its harmonic spectrum, by frozen waves, found no imaginary mode at its own wavevectors.", "The remaining notes are on the crystal's structure and ground state.", "The magnetic order is undecided, since the lowest states are too close to rank with confidence.", "The gap depends on the order: in r²SCAN and on the same k-points, another state, with opposed spins and no net moment, has a gap that is 0.16 eV wider.", "Without a U, the gap in r²SCAN of a compound with moments on an open d shell can be several times too narrow."]}, "run_times": {"this_property": ["Drawing of randomly displaced supercells: 2 s on 4 vCPUs (AMD EPYC).", "r²SCAN single point, 74 runs (spin-polarised): from 72 s (60 atoms, 3×3×3 k-mesh) to 9.3 min (100 atoms, 36 k-points) on 16 vCPUs (AMD EPYC), summing to 4.8 h.", "phono3py and FourPhonon, phonon Boltzmann transport with three-phonon scattering and randomly sampled four-phonon processes, after a fit of force constants to given forces (20 atoms, 315 three-phonon q-points): 4.1 min on 16 vCPUs (AMD EPYC).", "Together these used 78 vCPU-hours."]}}